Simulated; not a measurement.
{"material": "amorphous SiO₂/largely crystalline HfO₂ with an oxide layer of 50% Al and 50% Tm", "family": "dipole layers between amorphous silica and largely crystalline hafnia", "design": {"dopant": "Tm", "codopant": "Al", "share": 50}, "added_cations_1e14_per_cm2": {"Al": 3.63, "Tm": 3.63}, "method": "Learned potentials made this structure. NEP89 quenched the two films, and PET-MAD relaxed them, and then, with every mass set to 25 u, melted the middle of the stack at 5000 K, held it at 3200 K for 4.5 ps, cooled it to 1400 K in 9 ps and then to 100 K, and relaxed it. r²SCAN in our DFT code at 500 eV (PAW, Γ point, dipole correction) then relaxed it for up to 12 steps, towards 0.12 eV/Å. Atoms tagged 0 stayed where the potentials put them, and those tagged 2 moved as one body. The undoped stacks' and crystalline oxides' values were calculated beforehand in our DFT code, with the same PAW files. A threshold shift is the vacuum step of a blank, which is the same stack with a layer of HfO₂, less this stack's. The learned potential is poor for open 4f shells, so it melted Lu in place of Tm, and only the DFT relaxation tells the two apart. There Tm is trivalent, with its 4f electrons held in the core, so their levels are left out of the gap.", "check_against_measurements": "This method missed its check: for six elements, differences between mean shifts were 0.32 V off, where 0.25 was allowed and predicting no change gives 0.44. That supports a large change's direction, and not its size. The other quantities are unchecked. Measured with Al alone, in other stacks: +40 mV for each 10¹⁴/cm² (Suarez-Segovia et al., IEEE Electron Device Letters), and +0.12 V for 0.56 nm of its oxide (Zheng et al., IEEE Transactions on Electron Devices, 2022). No measured shift was compared for Tm.", "limits": "There is no silicon channel, gate metal or fixed charge, and the layer was put at the interface by hand. The potentials have no explicit long-range electrostatics. PET-MAD's energies favour large dipoles more than r²SCAN's do, so it probably exaggerates differences between layers. The slab's free faces can set its gap. The melt's height is fixed by an assumed volume for each oxide, which the added thickness mostly repeats.", "note": "This is one small glass. Its step scatters from glass to glass by 0.6 to 1.2 V, depending on the layer, so only the mean of many is a prediction. A state's shares are as our DFT code divides it among the atoms, and another division would give other shares.", "caution": "Some of these results are doubtful; see the notes after them.", "zero_of_the_shifts": "The blank only adds HfO₂ to HfO₂, which should shift nothing, yet its vacuum step lies 0.26 ± 0.05 V from that of the stack with no layer, for an unknown cause. So the zero of these shifts is unsure by about that much, and those from the blank were mostly more negative than the measured ones. This layer's mean shift is negative from the blank and positive from the stack with no layer, so the calculation doesn't show which way it moves a threshold.", "threshold_shift_of_all_cells_V": {"mean": -0.088, "standard_error": 0.086, "cells": 127, "mean_from_the_stack_with_no_layer": 0.173}, "r2SCAN": {"vacuum_step_hafnia_less_silica_eV": -1.364, "slab_gap_eV": 4.086, "highest_filled_state_shares": {"O": 0.92, "Si": 0.01, "Hf": 0.0, "Al": 0.02, "Tm": 0.05}, "lowest_empty_state_shares": {"O": 0.4, "Si": 0.0, "Hf": 0.56, "Al": 0.01, "Tm": 0.04}, "threshold_shift_V": -0.635, "largest_force_left_eV_per_angstrom": 0.097, "dopants": {"Al": {"effective_coordination_number": 4.33, "oxygen_bond_angstrom": 1.801, "share_of_its_oxygens_on_Si": 0.12, "share_of_its_oxygens_on_Hf": 0.75}, "Tm": {"effective_coordination_number": 5.17, "oxygen_bond_angstrom": 2.214, "share_of_its_oxygens_on_Si": 0.14, "share_of_its_oxygens_on_Hf": 0.86}}, "Si_O_Si_bridges": 46, "oxygens_on_one_Si": 4, "O_O_bonds": 0}, "HSE06_on_that_structure": {"vacuum_step_hafnia_less_silica_eV": -1.455, "slab_gap_eV": 5.17}, "structure_from_the_learned_potentials": {"cell_angstrom": [10.5, 10.5, 29.0], "elements": "O O O O Si O O Si O O O Si O O Si O O Si O O O O O O O O O O Si O Si O Si O O Si O Si O O O O Si O Si O O Si O O Si Si Si O O Si O O O O O Si Si O Si Si O Si Si Si O O O O O O O O O O O Hf Hf O Hf Hf O O O O O O O O O O O O O Hf O Hf O Hf O O O Hf O O O O Hf O O O O O Hf O Hf O Hf Hf Hf Hf Hf Hf Hf Hf O O O Hf Hf O O Hf O O O Hf O Hf Al Al Tm O O Tm O O O O O Al O O Al Tm Tm O O O", "tags": "10111101010011110011001101001001100010001001010101010111000000010100100111211111222121211122212122222212121112221111221211211111212212222222111211111111111111111111", "positions_angstrom": [[1.114, 2.019, 9.876], [8.316, 8.392, 5.551], [4.364, 3.636, 15.966], [1.616, 0.646, 12.04], [1.432, 2.168, 11.458], [8.587, 4.599, 12.191], [6.318, 6.711, 5.372], [4.018, 3.566, 10.614], [1.421, 1.264, 5.626], [6.468, 0.633, 10.481], [6.534, 1.057, 6.051], [5.37, 5.598, 6.064], [4.342, 9.712, 10.432], [4.083, 4.775, 9.536], [8.697, 8.833, 11.597], [0.144, 6.202, 12.566], [9.181, 1.003, 5.692], [1.27, 0.757, 8.923], [7.855, 9.959, 12.417], [8.395, 1.939, 11.62], [0.269, 9.429, 5.827], [5.67, 9.144, 5.859], [8.331, 7.379, 12.204], [3.501, 7.411, 9.362], [2.613, 5.385, 7.667], [4.602, 7.163, 11.718], [7.86, 4.992, 8.228], [8.038, 2.604, 7.409], [4.274, 5.858, 12.68], [3.978, 0.631, 5.827], [2.709, 4.539, 6.283], [9.335, 6.139, 10.202], [3.74, 8.217, 10.772], [3.137, 3.019, 6.58], [5.168, 0.045, 8.124], [8.206, 8.943, 8.451], [1.24, 9.903, 9.766], [0.126, 0.5, 6.21], [1.202, 4.577, 5.691], [2.591, 0.856, 7.996], [2.69, 3.173, 11.456], [9.595, 8.329, 7.873], [6.825, 8.054, 6.134], [2.771, 5.879, 13.165], [2.78, 1.459, 6.495], [4.496, 2.089, 9.991], [8.992, 4.563, 5.889], [9.256, 6.077, 11.849], [10.44, 6.802, 5.898], [4.791, 4.365, 11.909], [10.389, 5.257, 6.371], [1.242, 9.681, 11.39], [3.793, 6.082, 8.508], [10.264, 9.18, 11.778], [9.37, 3.582, 9.912], [7.236, 0.866, 11.875], [3.939, 5.173, 5.395], [8.042, 10.459, 7.886], [7.034, 8.044, 7.762], [0.086, 0.824, 7.822], [4.993, 6.322, 7.465], [9.786, 8.22, 6.257], [7.77, 4.099, 6.879], [8.225, 8.926, 10.047], [9.235, 4.966, 9.098], [5.051, 0.514, 9.705], [6.305, 4.276, 6.22], [5.329, 0.082, 6.501], [9.255, 3.277, 11.497], [7.97, 1.132, 6.774], [10.423, 5.112, 8.006], [2.36, 8.52, 11.561], [4.307, 5.339, 18.156], [9.77, 3.624, 20.024], [5.731, 7.074, 23.573], [1.814, 3.715, 19.856], [7.062, 3.468, 19.107], [10.204, 8.875, 17.628], [10.129, 0.032, 19.786], [7.22, 1.448, 17.211], [8.493, 1.822, 21.811], [1.773, 8.819, 23.2], [4.36, 0.07, 22.1], [5.644, 10.375, 15.579], [9.607, 3.572, 22.1], [5.963, 5.166, 19.419], [5.771, 5.317, 21.618], [9.539, 3.825, 15.844], [4.59, 3.474, 19.93], [6.777, 5.07, 17.113], [8.172, 7.068, 23.626], [2.921, 0.07, 23.624], [3.244, 5.32, 21.812], [2.186, 1.505, 18.65], [0.48, 7.072, 23.572], [7.356, 0.254, 19.507], [5.731, 3.57, 23.575], [0.523, 8.818, 21.615], [2.921, 3.57, 23.628], [1.772, 5.32, 23.2], [8.172, 0.069, 23.624], [7.025, 8.819, 23.201], [4.512, 1.67, 17.879], [1.773, 1.818, 23.2], [3.917, 1.826, 14.054], [0.521, 5.32, 21.614], [7.061, 2.94, 15.227], [0.514, 8.618, 19.454], [8.914, 0.128, 15.769], [3.244, 1.821, 21.811], [8.495, 8.819, 21.811], [8.492, 5.321, 21.81], [8.086, 3.381, 17.054], [4.568, 0.163, 19.945], [9.662, 5.506, 17.772], [3.428, 7.102, 16.456], [8.172, 3.571, 23.627], [5.771, 1.812, 21.618], [4.938, 5.647, 16.106], [0.521, 1.811, 21.616], [3.118, 3.418, 18.392], [4.769, 9.03, 17.953], [7.024, 1.818, 23.202], [8.796, 0.094, 17.836], [7.321, 0.971, 15.121], [0.396, 5.235, 19.421], [5.993, 1.727, 19.407], [4.081, 1.24, 15.838], [4.358, 3.571, 22.104], [0.435, 2.008, 19.516], [2.921, 7.07, 23.625], [5.772, 8.818, 21.617], [1.527, 4.327, 17.469], [9.61, 0.071, 22.099], [7.024, 5.32, 23.202], [3.244, 8.82, 21.81], [0.481, 3.572, 23.57], [4.359, 7.072, 22.101], [5.731, 0.071, 23.573], [0.48, 0.07, 23.572], [2.845, 10.397, 16.533], [3.477, 7.383, 18.463], [5.182, 5.572, 14.03], [9.609, 7.071, 22.098], [0.252, 4.943, 16.389], [3.403, 0.101, 18.449], [6.274, 8.858, 19.568], [7.402, 9.022, 17.55], [6.47, 1.419, 13.184], [1.573, 8.458, 16.062], [1.668, 6.802, 19.017], [0.2, 2.938, 12.154], [2.389, 9.164, 18.878], [0.78, 6.303, 15.433], [4.672, 7.087, 20.014], [5.891, 8.928, 16.59], [1.508, 8.418, 14.119], [7.107, 6.812, 19.203], [1.31, 6.717, 13.728], [8.053, 6.905, 17.36], [5.361, 3.296, 13.866], [6.198, 7.311, 16.054], [9.854, 7.048, 20.015], [9.615, 1.976, 17.991]]}, "structure_after_r2SCAN": {"cell_angstrom": [10.5, 10.5, 29.0], "elements": "O O O O Si O O Si O O O Si O O Si O O Si O O O O O O O O O O Si O Si O Si O O Si O Si O O O O Si O Si O O Si O O Si Si Si O O Si O O O O O Si Si O Si Si O Si Si Si O O O O O O O O O O O Hf Hf O Hf Hf O O O O O O O O O O O O O Hf O Hf O Hf O O O Hf O O O O Hf O O O O O Hf O Hf O Hf Hf Hf Hf Hf Hf Hf Hf O O O Hf Hf O O Hf O O O Hf O Hf Al Al Tm O O Tm O O O O O Al O O Al Tm Tm O O O", "tags": "10111101010011110011001101001001100010001001010101010111000000010100100111211111222121211122212122222212121112221111221211211111212212222222111211111111111111111111", "positions_angstrom": [[1.15, 2.021, 9.879], [8.316, 8.392, 5.551], [4.49, 3.697, 15.797], [1.645, 0.631, 12.029], [1.492, 2.158, 11.456], [8.631, 4.564, 12.176], [6.318, 6.711, 5.372], [4.059, 3.566, 10.573], [1.421, 1.264, 5.626], [6.532, 0.648, 10.418], [6.534, 1.057, 6.051], [5.37, 5.598, 6.064], [4.373, 9.749, 10.423], [4.087, 4.777, 9.506], [8.713, 8.812, 11.59], [0.203, 6.181, 12.481], [9.181, 1.003, 5.692], [1.27, 0.757, 8.923], [7.867, 9.95, 12.393], [8.558, 1.859, 11.535], [0.269, 9.429, 5.827], [5.67, 9.144, 5.859], [8.37, 7.36, 12.228], [3.509, 7.434, 9.321], [2.613, 5.385, 7.667], [4.679, 7.212, 11.633], [7.86, 4.992, 8.228], [8.038, 2.604, 7.409], [4.359, 5.895, 12.566], [3.978, 0.631, 5.827], [2.709, 4.539, 6.283], [9.306, 6.144, 10.191], [3.776, 8.249, 10.716], [3.137, 3.019, 6.58], [5.168, 0.045, 8.124], [8.206, 8.943, 8.451], [1.225, 9.907, 9.762], [0.126, 0.5, 6.21], [1.202, 4.577, 5.691], [2.591, 0.856, 7.996], [2.76, 3.152, 11.44], [9.595, 8.329, 7.873], [6.825, 8.054, 6.134], [2.853, 5.9, 13.038], [2.78, 1.459, 6.495], [4.552, 2.106, 9.944], [8.992, 4.563, 5.889], [9.282, 6.056, 11.831], [10.44, 6.802, 5.898], [4.861, 4.4, 11.812], [10.389, 5.257, 6.371], [1.259, 9.665, 11.382], [3.793, 6.082, 8.508], [10.275, 9.168, 11.762], [9.421, 3.586, 9.899], [7.323, 0.87, 11.797], [3.939, 5.173, 5.395], [8.042, 10.459, 7.886], [7.034, 8.044, 7.762], [0.086, 0.824, 7.822], [4.993, 6.322, 7.465], [9.786, 8.22, 6.257], [7.77, 4.099, 6.879], [8.222, 8.902, 10.048], [9.235, 4.966, 9.098], [5.092, 0.533, 9.686], [6.305, 4.276, 6.22], [5.329, 0.082, 6.501], [9.336, 3.256, 11.478], [7.97, 1.132, 6.774], [10.423, 5.112, 8.006], [2.387, 8.51, 11.49], [4.454, 5.407, 17.976], [9.934, 3.669, 19.814], [5.89, 7.119, 23.364], [1.98, 3.762, 19.665], [7.213, 3.527, 18.92], [10.312, 8.885, 17.444], [10.29, 0.078, 19.574], [7.378, 1.509, 17.056], [8.653, 1.867, 21.602], [1.933, 8.864, 22.99], [4.519, 0.115, 21.891], [5.791, 10.453, 15.4], [9.767, 3.617, 21.891], [6.123, 5.227, 19.218], [5.931, 5.362, 21.408], [9.707, 3.832, 15.631], [4.751, 3.526, 19.722], [6.929, 5.142, 16.928], [8.332, 7.113, 23.417], [3.08, 0.115, 23.415], [3.404, 5.366, 21.603], [2.347, 1.56, 18.434], [0.64, 7.117, 23.362], [7.513, 0.302, 19.334], [5.89, 3.615, 23.366], [0.682, 8.863, 21.406], [3.081, 3.615, 23.418], [1.932, 5.365, 22.99], [8.332, 0.114, 23.415], [7.185, 8.864, 22.992], [4.675, 1.707, 17.677], [1.933, 1.863, 22.991], [4.038, 1.875, 13.876], [0.681, 5.366, 21.404], [7.205, 3.009, 15.088], [0.659, 8.655, 19.261], [9.083, 0.199, 15.598], [3.404, 1.866, 21.602], [8.655, 8.864, 21.602], [8.652, 5.366, 21.6], [8.257, 3.461, 16.872], [4.722, 0.207, 19.732], [9.761, 5.486, 17.576], [3.545, 7.146, 16.272], [8.331, 3.616, 23.418], [5.931, 1.857, 21.409], [5.076, 5.72, 15.951], [0.68, 1.856, 21.406], [3.282, 3.472, 18.209], [4.891, 9.089, 17.743], [7.183, 1.863, 22.993], [8.953, 0.149, 17.664], [7.482, 1.037, 14.983], [0.545, 5.278, 19.211], [6.162, 1.778, 19.192], [4.201, 1.288, 15.653], [4.518, 3.616, 21.895], [0.602, 2.054, 19.312], [3.081, 7.114, 23.416], [5.932, 8.863, 21.408], [1.661, 4.391, 17.306], [9.769, 0.116, 21.889], [7.184, 5.365, 22.993], [3.404, 8.865, 21.601], [0.64, 3.617, 23.36], [4.519, 7.117, 21.892], [5.891, 0.116, 23.364], [0.64, 0.115, 23.362], [2.971, 10.444, 16.335], [3.609, 7.444, 18.274], [5.297, 5.642, 13.889], [9.769, 7.116, 21.889], [0.388, 4.959, 16.21], [3.557, 0.151, 18.245], [6.406, 8.914, 19.358], [7.529, 9.1, 17.338], [6.581, 1.512, 13.068], [1.68, 8.52, 15.896], [1.811, 6.867, 18.833], [0.278, 2.958, 12.154], [2.516, 9.226, 18.66], [0.879, 6.359, 15.3], [4.814, 7.147, 19.808], [6.015, 8.999, 16.388], [1.567, 8.446, 13.946], [7.246, 6.88, 18.989], [1.393, 6.731, 13.6], [8.207, 6.985, 17.144], [5.487, 3.363, 13.75], [6.32, 7.379, 15.876], [9.997, 7.082, 19.799], [9.786, 2.02, 17.792]]}, "notes_on_the_results": {"known_limit": "Where our DFT code holds a lanthanide's 4f shell in the core, it uses pslibrary's PAW files with an added f projector. That projector was set by agreement with VASP, so a repeat in VASP isn't wholly independent. "}, "run_times": ["melt and quench of 2 cells with the learned potential PET-MAD, 64 runs (164 atoms): 3,037 to 5,929 s each on 4 vCPUs (AMD EPYC, Intel Xeon).", "r²SCAN relaxation in our DFT code, 127 runs (164 atoms): 94 to 840 s each on 16 vCPUs (AMD EPYC, Intel Xeon).", "HSE06 single point in our DFT code, 4 runs (164 atoms): 530 to 1,198 s each on 16 vCPUs (AMD EPYC, Intel Xeon)."]}